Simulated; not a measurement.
{"formula": "Zr2TiSe4", "space_group": "C2/m", "property": "plasma frequency and Fermi velocity", "method": {"name": "r²SCAN", "program": "The DFT code and BoltzTraP2 26.3.1", "known_error": "In our tests on 28 metals, its plasma frequencies missed the measured ones by 13% in the median and were mostly too high, most of all in the magnets Fe and FeSn, at 1.7 and 2.6 times the measured."}, "notes": ["BoltzTraP2 interpolated the bands from 1002 irreducible k-points. The sums over the Fermi surface are at 300 K, without spin–orbit coupling. The plasma frequency is Drude's, unscreened. All electrons are taken to have one mean free path λ, which isn't calculated. Correlations that make electrons heavier are left out.", "These are the figures of the magnetic order that is given, and can change much with that order.", "The remaining notes are on the crystal's structure and ground state.", "Without a U, r²SCAN can turn an insulating sulfide or selenide with moments into a metal, as r²SCAN did GaV₄S₈ in our tests, though most such metals had no gap in HSE06 either.", "r²SCAN can give a metal moments that are too large, or that the real one lacks, and can choose the wrong order."], "caution": "The crystal's structure or ground state is in some doubt; see the notes after the results.", "structure": {"cell": {"a": 14.251, "b": 3.711, "c": 6.543, "beta": 116.89}, "sites": [["Zr", "4i", 0.2537, 0, 0.2749], ["Ti", "2a", 0, 0, 0], ["Se", "4i", 0.1141, 0, 0.4454], ["Se", "4i", 0.3762, 0, 0.0401]], "relaxed_in": "r²SCAN", "starting_structure": "a calculated one from the Alexandria database"}, "values": {"plasma_frequency_eV": 2.46, "rms_fermi_velocity_1e5_m_per_s": 3.74, "resistivity_times_mean_free_path_1e-16_ohm_m2": 31.5, "lowest_plasma_frequency_eV": 1.78, "highest_plasma_frequency_eV": 2.76, "resistivity_times_mean_free_path_along_best_axis_1e-16_ohm_m2": 24.9, "resistivity_times_mean_free_path_along_worst_axis_1e-16_ohm_m2": 57.0}, "ground_state": {"method": "r²SCAN", "program": "dft", "energy_above_hull_meV_per_atom": 21, "magnetic_order": "antiferromagnetic", "kind_of_order_is_decided_in_this_method": false}, "notes_on_the_results": {"notes": ["The plasma frequency is 2.76 eV along b, 2.72 at 13° from the normal to the ab plane and 1.78 at 13° from a, with a root mean square of 2.46. On their own k-mesh, these sums have 0.37 states per eV and atom at the Fermi level.", "The resistivity times λ is 24.9 × 10⁻¹⁶ Ω m² along b, 26.6 at 12° from c and 57.0 at 12° from the normal to the bc plane, with a harmonic mean of 31.5.", "The remaining notes are on the crystal's structure and ground state.", "The magnetic order is undecided, since the lowest states are too close to rank with confidence."]}, "run_times": {"this_property": ["r²SCAN single point with band energies, 6 runs (14 atoms, 384 k-points, spin-polarised): from 83 s (bands at 141 k-points) to 2.5 min (bands at 361 k-points) on 16 vCPUs (AMD EPYC), summing to 12 min.", "BoltzTraP2, band interpolation and Boltzmann transport, 3 runs (14 atoms, 16 bands): from 6 s (141 irreducible k-points) to 13 s (1,002 irreducible k-points) on 4 vCPUs (Intel Xeon), summing to 25 s.", "Together these used 3.1 vCPU-hours."]}}